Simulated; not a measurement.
{"material": "amorphous Si₆₅N₃₅ at 2.270 g/cm³", "nominal_atomic_percent": {"N": 35.0, "Si": 65.0}, "how_its_cells_were_made": "Learned potentials (NEPs) cooled 6 melts of about 99 atoms (starting temperature 3100 to 3400 K) at 5.5 to 23 K/ps, at the stated density. Of several coolings of each, the amorphous one of lowest energy was annealed by the learned potential PET-MAD. The amorphous ones were 6 from NEP89. VASP, in r²SCAN+rVV10 without spin, then relaxed each glass's atoms at 0 K. Springs hindered gas molecules from forming while it was hot. The density is an input. So fast a quench leaves far more dangling bonds than a real film has, and the composition may really crystallise or unmix.", "cells": 6, "density": {"method": "It's an input.", "g_per_cm3": 2.27}, "pressure": {"method": "The static pressure at that density, in r²SCAN+rVV10 by our DFT code.", "known_error": "It was within 1.5 GPa of VASP's in 19 films. It depends on the quench, and isn't a prediction of a deposited film's stress.", "gpa": -5.8}, "thermal_conductivity": {"method": "Calculated by the harmonic theory of Allen and Feldman, in r²SCAN+rVV10 without spin, by our plane-wave PAW DFT code. That relaxed each cell's atoms again at its volume, to 0.003 eV/Å, and found its force constants by perturbation theory, at 500 eV and the k-point (¼, ¼, ¼). They were interpolated to 4×4×4 wavevectors, with the long-ranged forces of the Born charges. Those forces are left out in cells 1, 2, 3, 5 and 6, where the filled and empty levels at that k-point, which may be a defect's, lie within 0.5 eV, and the levels there are smeared by 0.05 eV. A mode's diffusivity sums its couplings to the others by the heat flux, and we gave that sum's delta function a Gaussian's standard deviation of 1.3 to 1.4 meV, which is four spacings of the lower half of the modes. The modes have Bose–Einstein statistics, and the structure is frozen at every temperature. Anharmonicity, the long free paths of sound waves, any electrons' heat and a film's interfaces are left out.", "known_error": "It failed its check, and can read far too low. For 17 films of silicon nitride, silicon and carbon at room temperature, it gave a median 0.7 of the measured value, and 0.4 to 1.0 for eight in ten. It told them apart no better than one constant does. Hydrogenated silicon came out at a third of the measured value, and a bulk diamond-like carbon at under a tenth. Three carbon films read 0.8 to 1.5 at room temperature, and 0.4 to 0.9 at 100 K.", "numerical_tests": "In tests on ten networks' cells, more k-points moved the value at 300 K by 1% or less, and the Born charges' forces by up to 3%. Twice the atoms raised silicon's by 11%. VASP's force constants, with our own sum, agreed within about 1% in one cell.", "cautions": ["Some of these results are doubtful; see the notes after them."], "at_300_k_w_per_m_k": 0.768, "its_standard_error_over_the_cells": 0.02, "by_cell_at_300_k_w_per_m_k": {"1": 0.786, "2": 0.778, "3": 0.839, "4": 0.719, "5": 0.765, "6": 0.721}, "thermal_diffusivity_at_300_k_mm2_per_s": 0.465, "by_temperature_w_per_m_k": {"100 K": 0.38, "150 K": 0.544, "200 K": 0.651, "250 K": 0.721, "300 K": 0.768, "400 K": 0.825, "500 K": 0.856, "600 K": 0.875}, "notes_on_the_results": {"cautions": ["In every cell, halving or doubling the Gaussian changes the value at 100 K by 10 to 15%."]}}, "minimum_thermal_conductivity": {"method": "Cahill and Pohl's formula, for comparison, with the speeds of sound from Voigt's averages of VASP's r²SCAN+rVV10 elastic constants. For those a learned potential proposed how the ions follow a strain.", "known_error": "For 17 films, the value at 300 K was a median 0.75 of the measured one, and 0.55 to 1.5 for eight in ten. It told them apart no better than one constant does.", "longitudinal_and_transverse_speeds_km_per_s": [7.94, 4.93], "at_300_k_w_per_m_k": 1.2, "at_high_temperature_w_per_m_k": 1.5}, "thermodynamics": {"method": "Our harmonic sums over the same r²SCAN+rVV10 modes of our DFT code, at constant volume.", "known_error": "They weren't checked against measurements. They leave out anharmonicity, expansion, the glass transition and the configurational entropy.", "heat_capacity_j_per_g_k": {"100 K": 0.234, "150 K": 0.4, "200 K": 0.537, "250 K": 0.645, "300 K": 0.728, "400 K": 0.842, "500 K": 0.911, "600 K": 0.955}, "vibrational_entropy_at_300_k_j_per_k_and_mole_of_atoms": 14.8, "zero_point_energy_mev_per_atom": 85.0}, "vibrations": {"method": "Our sums over the same harmonic r²SCAN+rVV10 modes and Allen–Feldman diffusivities of our DFT code, with the cells pooled. A participation ratio is 1 where all atoms share a mode's energy equally.", "known_error": "They weren't checked against measurements. In four cells of various glasses, VASP's wavenumbers agreed within about 5 cm⁻¹ (root mean square). So small a cell describes the lowest band poorly, and overstates a localised mode's participation ratio.", "columns": ["per cent of the modes", "their mean diffusivity in mm²/s", "per cent of the conductivity at 300 K", "their mean participation ratio at Γ", "per cent of the infrared intensity at Γ, by the Born charges of cell 4"], "by_wavenumber_per_cm": {"0 to 100": [2.5, 1.829, 14.2, 0.16, 0.2], "100 to 200": [14.1, 0.679, 29.2, 0.37, 1.1], "200 to 300": [15.0, 0.559, 23.8, 0.48, 1.3], "300 to 400": [17.3, 0.428, 18.7, 0.47, 2.6], "400 to 500": [15.4, 0.251, 8.6, 0.37, 6.0], "500 to 600": [8.3, 0.18, 2.8, 0.27, 3.3], "600 to 700": [5.6, 0.11, 1.0, 0.19, 4.8], "700 to 800": [7.3, 0.067, 0.6, 0.12, 17.7], "800 to 900": [8.3, 0.107, 0.8, 0.16, 34.9], "900 to 1000": [4.7, 0.102, 0.4, 0.12, 24.1], "1000 to 1100": [1.2, 0.032, 0.0, 0.05, 3.2], "1100 to 1200": [0.2, 0.0, 0.0, 0.02, 0.8]}}, "notes_on_the_results": {"remarks": ["The cells that count have small voids, as 3% of their volume lies over 2.5 Å from any atom."]}, "run_times": ["r²SCAN+rVV10 relaxation, perturbation theory and Allen–Feldman sums in our DFT code, 5 runs (97 to 102 atoms): 552 to 693 s each on 16 vCPUs (AMD EPYC).", "r²SCAN+rVV10 relaxation, perturbation theory with a field and Allen–Feldman sums in our DFT code (98 atoms): 989 s on 16 vCPUs (AMD EPYC)."]}